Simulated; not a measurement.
{"formula": "Mg2In9Bi", "space_group": "P4/mmm", "property": "orbital make-up of the electronic states", "method": {"name": "r²SCAN, with Löwdin's projections of the states", "program": "our DFT code", "known_error": "In our tests on 61 crystals, our DFT code and VASP agreed within 0.05 eV on a centre and 1 point on a share nine times in ten, but another choice of orbitals often changes a share by 10 to 60% of itself, and typically moves a centre by 0.1 eV, or by 0.3 for an early metal's d and 0.7 for a metal's p."}, "notes": ["Our DFT code projects the states on free atoms' orbitals, made orthogonal by Löwdin's method, and our own script averages over energy, so counts and shares are approximate.", "A shell's centre is the mean energy of the middle 80% of its filled states, over all its element's atoms, and its marks are the means around their 10% and 90% points. Its count includes its share of the bonds, so a formally empty shell has one too.", "Energies are from the Fermi level, and states are counted down to −17 eV. A shell may have gaps between its marks, so its centre is a mean and needn't be a level. Weight in a distant band can pull a mark far out, and the centre too.", "Densities of states are of both spins, and are converged to about 5%, except beside narrow peaks and in dips. Those at the Fermi level are averaged over about 0.1 eV, so beside a steep edge they take in its tail.", "The rest of the states lies in shells that aren't named, such as most elements' outer s, or in no orbital, as between the atoms. Most metals' empty p shells aren't projected on, so their neighbours' counts and shares take in part of that weight.", "These states are calculated without spin–orbit coupling, which would split Bi 6p and In 5p."], "values": {"filled_shells": {"In 5s": {"electrons_per_atom": 1.3, "centre_eV": -4.78, "lower_mark_eV": -8.3, "upper_mark_eV": -1.0}, "In 5p": {"electrons_per_atom": 2.0, "centre_eV": -3.46, "lower_mark_eV": -8.0, "upper_mark_eV": -0.6}, "Bi 6s": {"electrons_per_atom": 1.8, "centre_eV": -10.7, "lower_mark_eV": -12.0, "upper_mark_eV": -4.2}, "Bi 6p": {"electrons_per_atom": 3.0, "centre_eV": -2.96, "lower_mark_eV": -6.6, "upper_mark_eV": -0.6}}, "states_at_the_fermi_level_per_eV_per_atom": 0.4, "mean_states_per_eV_per_atom_in_ranges_from_the_fermi_level": {"−1.5 to 0 eV": 0.42, "−0.3 to 0 eV": 0.41, "0 to 0.3 eV": 0.45, "0 to 1.5 eV": 0.46}, "shares_at_the_fermi_level_percent": {"In 5p": 57, "In 5s": 23, "Bi 6p": 11, "Bi 6s": 1, "the rest": 9}, "states_at_the_fermi_level_per_eV_per_atom_of_its_element": {"In 5s": 0.12, "In 5p": 0.3, "Bi 6s": 0.033, "Bi 6p": 0.53}}, "structure": {"cell": {"a": 4.537, "c": 14.927}, "sites": [["Mg", "2g", 0, 0, 0.3421], ["In", "1c", 0.5, 0.5, 0], ["In", "2e", 0, 0.5, 0.5], ["In", "2h", 0.5, 0.5, 0.3426], ["In", "4i", 0, 0.5, 0.182], ["Bi", "1a", 0, 0, 0]], "relaxed_in": "r²SCAN", "starting_structure": "a calculated one from the Alexandria database"}, "ground_state": {"method": "r²SCAN", "program": "our DFT code", "energy_above_hull_meV_per_atom": 78, "magnetic_order": "none"}, "notes_on_the_results": {"notes": ["Within 1.5 eV of the Fermi level the density of states, per eV and atom and averaged over about 0.1 eV, is highest (0.49) at +0.35 eV. Within 1.5 eV of the Fermi level it is lowest (0.38) at −0.25 eV."]}, "run_times": {"this_property": ["Our DFT code, r²SCAN single point with density of states (12 atoms, 192 k-points, 1,125-point k-mesh for the density of states): 25 s on 16 vCPUs (AMD EPYC)."]}}